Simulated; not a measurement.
{"formula": "BaBr2", "space_group": "Pnma", "property": "relaxed structure and ground state", "method": {"name": "PBE", "program": "VASP 6.6.1", "in_general": "The crystal is relaxed with density functional theory in VASP, a plane-wave PAW code, using PBE, a GGA functional, with spin. DFT starts from a learned potential's guess (PET-MAD or PET-OMat) where that lies near the starting structure, and from the starting structure too where the guess goes far. A few collinear magnetic orders are tried wherever a moment survives, and the relaxation keeps the starting symmetry unless such an order lowers it. All this is at 0 K, for perfectly ordered crystals, without zero-point energy, spin–orbit coupling, a Hubbard U or long-range dispersion forces. VASP gives the energies, forces and stresses, and our own optimiser moves the atoms and the cell, with the stress corrected for the finite cutoff."}, "values": {"volume_Å3_per_atom": 35.47, "density_g_per_cm3": 4.64, "formation_energy_eV_per_atom": -2.245, "band_gap_eV": 4.42, "least_direct_gap_eV": 4.42, "magnetic_order": "none"}, "structure": {"cell": {"a": 8.364, "b": 5.063, "c": 10.051}, "sites": [["Ba", "4c", 0.2452, 0.25, 0.1103], ["Br", "4c", 0.0202, 0.25, 0.8354], ["Br", "4c", 0.1416, 0.25, 0.4248]], "relaxed_in": "PBE", "starting_structure": "a measured one from the Crystallography Open Database", "before_relaxation": {"space_group": "Pnma", "cell": {"a": 8.276, "b": 4.956, "c": 9.919}, "sites": [["Ba", "4c", 0.2447, 0.25, 0.1149], ["Br", "4c", 0.0284, 0.25, 0.8401], ["Br", "4c", 0.1422, 0.25, 0.4272]]}}, "measured": ["Measured at an unlisted temperature: a = 8.276 Å, b = 4.956 Å and c = 9.919 Å (Brackett et al., Journal of Physical Chemistry 67, 2132, 1963; COD 1527183). The relaxed volume is 4.6% larger. In the measured cell, the relaxed fractional coordinates put every atom within 0.09 Å of its measured place."], "notes_on_the_results": {"notes": ["Relaxed BaBr₂: space group Pnma, 12 atoms in the primitive cell, 35.47 Å³ per atom, 4.64 g/cm³", "Neighbours: Ba has 9 Br (7 at 3.28 to 3.41 and 2 at 3.92 Å). Br1 has 5 Ba (1 at 3.34, 2 at 3.41 and 2 at 3.92 Å). Br2 has 4 Ba (3 at 3.28 and 1 at 3.33 Å).", "Formation energy: −2.245 eV per atom, from bcc Ba (space group Im-3m) and solid Br₂ (space group Cmce).", "Magnetism: no moments survive from a start with parallel spins.", "Band gap (PBE): 4.42 eV, direct, at Γ."]}, "run_times": {"this_calculation": ["VASP, PBE single point (12 atoms, 12 k-points, spin-polarised, light settings): 40 s on 16 vCPUs (Intel Xeon).", "The learned potential PET-OMat, finite-difference Hessian to precondition DFT's relaxation, 3 runs (12 atoms): 9 to 12 s each on 4 vCPUs (AMD EPYC), summing to 31 s.", "VASP, PBE relaxation, 3 runs (12 atoms): from 78 s (12 k-points, 3 steps) to 1.9 min (12 k-points, 4 steps) on 16 vCPUs, summing to 4.9 min.", "VASP, PBE single point with band energies (12 atoms, 24 k-points, bands at 67 k-points): 2.6 min on 16 vCPUs (AMD EPYC).", "Together these used 2.2 vCPU-hours."]}}